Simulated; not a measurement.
{"formula": "CoCl2", "space_group": "R-3m", "property": "a magnetic insulator's quasiparticle gap, and each spin's band edges", "method": {"name": "spin-polarised G₀W₀, starting from the crystal as relaxed in r²SCAN+U+rVV10 (U = 2.3 eV on Co)", "program": "VASP 6.6.1; our DFT code", "settings": {"start": "HSE06"}, "as_run": ["G₀W₀ from HSE06, by VASP, on its structure and magnetic order from r²SCAN+U+rVV10, with the screening's full dependence on frequency and without spin–orbit coupling or phonons. The d orbitals of Co are filled as in the ground state, but neither HSE06 nor G₀W₀ has a U.", "The shifts are those of like states in self-consistent r²SCAN+U, at the edges' k-points and others near them in energy. That run has a U of 4 eV, starts from the collinear filling of the d orbitals, and tries no other."], "by_quantity": ["band gap, least direct gap: G₀W₀ from HSE06", "band gap: G₀W₀ from HSE06 with spin–orbit coupling"], "spin_orbit_shift_from": {"band gap": "r²SCAN+U"}, "in_general": "One step of many-body perturbation theory corrects each spin's band edges, in the ground state's magnetic order. Multiplets and phonons are left out, as is spin–orbit coupling unless named. Against 15 magnets' measured, mostly optical gaps, G₀W₀ from r²SCAN missed by 0.35 eV on average. From HSE06 it was near for Mn²⁺, and otherwise 0.8–1.8 eV too wide. In one more, nearly gapless in r²SCAN, both were far too narrow. VASP calculates every self-energy. Our own scripts extrapolate its results in mesh and basis, carry the basis's effect from state to state by a fit, interpolate between k-points, and add spin–orbit shifts from r²SCAN+U, or else PBEsol+U.", "caveats": ["In tests on several magnets, a second GW code with other pseudopotentials gave gaps up to 0.6 eV wider or narrower, which the stated numerical error doesn't cover."]}, "caution": "Some of these results are doubtful; see the notes after them.", "structure": {"cell": {"a": 3.555, "c": 17.177}, "sites": [["Co", "3a", 0, 0, 0], ["Cl", "6c", 0, 0, 0.2559]], "relaxed_in": "r²SCAN+U+rVV10 (U = 2.3 eV on Co)", "starting_structure": "a measured one from the Crystallography Open Database"}, "values": {"band_gap_by_G₀W₀_from_HSE06_in_eV": 5.58, "least_direct_gap_within_one_spin_by_G₀W₀_from_HSE06_in_eV": 5.66, "splitting_of_the_conduction_edge_between_the_spins_by_G₀W₀_from_HSE06_in_eV": 0, "splitting_of_the_valence_edge_between_the_spins_by_G₀W₀_from_HSE06_in_eV": 0, "edges_in_opposite_spins_by_G₀W₀_from_HSE06": false, "band_gap_of_the_HSE06_run_from_which_G₀W₀_starts_in_eV": 4.25, "margin_from_the_conduction_edge_up_to_the_lowest_empty_d_level_by_G₀W₀_from_HSE06_in_eV": 0, "band_gap_by_G₀W₀_from_HSE06_with_spin–orbit_coupling_in_eV": 5.58, "splitting_of_the_conduction_edge_between_the_spins_by_G₀W₀_from_HSE06_with_spin–orbit_coupling_in_eV": 0, "margin_from_the_conduction_edge_up_to_the_lowest_empty_d_level_by_G₀W₀_from_HSE06_with_spin–orbit_coupling_in_eV": 0}, "notes_on_the_results": {"notes": ["G₀W₀ from HSE06, by VASP, on its structure and magnetic order from r²SCAN+U+rVV10, with the screening's full dependence on frequency and without spin–orbit coupling or phonons. The d orbitals of Co are filled as in the ground state, but neither HSE06 nor G₀W₀ has a U.", "Band gap by G₀W₀: 5.58 eV, indirect. The least direct gap is 5.66 eV. That is in the zone of the magnetic cell, which is twice as large as the crystal's primitive cell and folds its bands. In r²SCAN+U+rVV10 the valence-band top lies elsewhere.", "By their charge within the atoms' spheres, the states at the top are 69% Co d and 20% Cl p, and those at the bottom 76% Co d. In these runs HSE06's own gap is 4.25 eV, and these two states lie 4.53 eV apart in it. The electrons' permittivity ε∞, in the RPA on HSE06's orbitals, is 3.0 on the finest mesh. The quasiparticles' weights Z are 0.76 at the top and 0.75 at the bottom.", "Convergence: meshes of 16 and 32 k-points, with the screening and the empty bands cut off at 100 eV, put the two edge states 5.88 eV apart. Extrapolating the mesh changes that by +0.01 eV, and extrapolating the basis by −0.32 eV. These steps are numerical, and only their sum is G₀W₀'s gap. The basis's effect was found by G₀W₀ from r²SCAN+U on a coarse mesh, with cutoffs of up to 400 eV, and carried to these states by a fit on their orbitals. The gap's numerical error is about ±0.15 eV, mostly from the basis.", "With spin–orbit coupling and the spins along c, the gap is 5.58 eV. The shifts are those of like states in self-consistent r²SCAN+U, at the edges' k-points and others near them in energy. That run has a U of 4 eV, starts from the collinear filling of the d orbitals, and tries no other."], "on_the_method": {"caveats": ["Its least direct gap is in the zone of its magnetic cell, which is larger than the crystal's primitive cell and folds its bands, so an indirect gap can appear direct.", "The gap's numerical error is about ±0.15 eV, mostly from the basis."], "uncertainty_of_the_calculation": {"band gap": "0.15 eV"}}}, "run_times": {"this_calculation": ["Our DFT code, r²SCAN+U+rVV10 single point with band energies (6 atoms, 392 k-points, bands at 2 k-points, spin-polarised): 10 s on 4 vCPUs (AMD EPYC)."]}}